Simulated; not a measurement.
{"formula": "ZrRuZn4", "space_group": "F-43m", "property": "elastic stiffness", "method": {"name": "r²SCAN, from the stresses under strains of about 1% with the atoms relaxed, at 0 K", "program": "dft", "known_error": "In our tests of r²SCAN on semiconductors and insulators without moments, the bulk modulus was typically 6% from the measured one (167 crystals), and the shear modulus 4%, mostly too high (57)."}, "notes": ["The constants are the independent ones, in Voigt's notation.", "The first three moduli are a polycrystal's, as Hill's means of Reuss's and Voigt's bounds, and they give the sound speeds and the Debye temperature. The hydrostatic bulk modulus is a single crystal's, in the limit of zero pressure. The minimum conductivity is Cahill's estimate of what vibrations alone would carry in the same solid fully disordered, at high temperature, and isn't the crystal's.", "An elastically stable crystal can still have unstable vibrations.", "The remaining notes are on the crystal's structure and ground state.", "In an intermetallic compound, boride, carbide or silicide of a transition metal, the gap in r²SCAN can be too wide as well as too narrow."], "structure": {"cell": {"a": 7.018}, "sites": [["Zr", "4a", 0, 0, 0], ["Ru", "4c", 0.25, 0.25, 0.25], ["Zn", "16e", 0.6243, 0.6243, 0.6243]], "relaxed_in": "r²SCAN", "starting_structure": "a calculated one from the Alexandria database"}, "values": {"bulk_modulus_GPa": 155, "shear_modulus_GPa": 90.5, "young_modulus_GPa": 227, "poisson_ratio": 0.26, "elastically_stable": true, "elastic_constants_GPa": {"C11": 289, "C12": 88.1, "C44": 84.6}, "density_g_per_cm3": 8.72, "hydrostatic_bulk_modulus_GPa": 155, "bulk_modulus_bounds_GPa": [155, 155], "shear_modulus_bounds_GPa": [90.2, 90.9], "universal_anisotropy_index": 0.04, "bulk_over_shear_modulus": 1.71, "young_moduli_along_x_y_z_GPa": [247, 247, 247], "linear_compressibilities_along_x_y_z_per_TPa": [2.15, 2.15, 2.15], "longitudinal_sound_speed_km_per_s": 5.62, "transverse_sound_speed_km_per_s": 3.22, "mean_sound_speed_km_per_s": 3.58, "debye_temperature_K": 438, "minimum_lattice_thermal_conductivity_W_per_m_K": 1.1}, "ground_state": {"method": "r²SCAN", "program": "dft", "energy_above_hull_meV_per_atom": 0, "magnetic_order": "none"}, "run_times": {"this_property": ["r²SCAN relaxation in a fixed cell for the elastic constants, 2 runs (6 atoms, 9×9×9 k-mesh, 4 steps): 13 s each on 16 vCPUs (AMD EPYC)."]}}